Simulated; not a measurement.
{"formula": "Mg4Sb2O9", "space_group": "P-3c1", "property": "point defect", "of": {"defect": "Mg on Sb's site"}, "method": {"name": "HSE06 supercell at one k-point, with the atoms held where r²SCAN left them after a search in PBEsol, and corrected for its size", "program": "VASP 6.6.1, with our DFT code for the band gap and the permittivities, and pydefect 0.10.1 for the correction", "known_error": "This sort of defect wasn't checked systematically, but donors' levels deeper than 0.1 eV were 0.3 eV from measured ones on average, and anion vacancies' 0.5 eV; it binds localised holes less deeply than our study in r²SCAN, by up to 2 eV in the widest gaps."}, "notes": ["Charges from +3 to −3 were calculated, in a supercell of 120 atoms whose images lie 10.3 Å apart. There, at one mean-value k-point, away from Γ, VASP relaxed 29 defect structures with PBEsol, and then, with r²SCAN, the best at each charge that the defect held. A relaxation stops, often at its first step in the second functional, once it is predicted to gain under 4 meV more in the first or 8 meV in the second, and that gain is counted. One that runs out of steps may have up to 50 meV left. The size correction (after Kumagai and Oba) uses a static permittivity of 8.3 to 11.1 by axis.", "Each charge's spin was chosen at a k-point that splits degenerate levels, and in PBEsol unless another came close there, so a higher one may be the true one. Only the nearest neighbours are listed, so longer bonds may be left out.", "The remaining notes are on the crystal's structure and ground state.", "The gap in r²SCAN is typically 20 to 30% too narrow, by our tests."], "caution": "Some of these results are doubtful; see the notes after them.", "structure": {"cell": {"a": 5.169, "c": 13.962}, "sites": [["Mg", "4d", "1/3", "2/3", 0.0175], ["Mg", "4d", "1/3", "2/3", 0.3131], ["Sb", "4c", 0, 0, 0.1441], ["O", "6f", 0.2864, 0, 0.25], ["O", "12g", 0.0288, 0.3525, 0.9144]], "relaxed_in": "r²SCAN", "starting_structure": "a calculated one from the Alexandria database"}, "values": {"host_band_gap_eV": 4.82, "stable_charges": null, "transition_levels": [{"charges": "0/-1", "above_valence_band_eV": null, "below_conduction_band_eV": null}, {"charges": "-1/-2", "above_valence_band_eV": null, "below_conduction_band_eV": null}, {"charges": "-2/-3", "above_valence_band_eV": 2.9, "below_conduction_band_eV": 1.93}]}, "ground_state": {"method": "r²SCAN", "program": "our DFT code", "energy_above_hull_meV_per_atom": 0, "magnetic_order": "none"}, "notes_on_the_results": {"notes": ["VASP then ran HSE06 on five of the defect's structures and on the perfect cell, with the atoms held. Those are the states that were stable in r²SCAN or might become so, and the hybrid hasn't tested any other charge. The valence-band top is the perfect cell's highest level, moved by r²SCAN's step from its k-point to the true top, and the gap of 4.8 eV is HSE06's by our DFT code. These values leave out spin–orbit coupling, which hardly changes the ground state's gap.", "The study in r²SCAN has these doubts. At a charge of −1 the second hole comes out 1.46 eV less deep than the first, but from plain r²SCAN, which tends to spread such carriers. So that charge may well lie lower, and its energy and levels aren't settled. That charge may be the lowest in mid-gap, so the energy there isn't settled. By this method a hole also traps itself in the perfect crystal, by 0.73 eV, so no more than the rest of its depth binds it to the defect. Whether a charge more positive than −1 is stable isn't known, since that turns on an energy that this method can't give. The hybrid ran only on its structures, so a level beside a charge of −1 isn't settled here either.", "As the Fermi level rises through the gap, the defect's charge seems to go from 0 to −1, then −2, then −3. (0/−1) isn't settled, and came out 1.97 eV above the valence-band top and 2.85 eV below the conduction-band bottom. (−1/−2) isn't settled, and came out 2.30 eV above the valence-band top and 2.53 eV below the conduction-band bottom. (−2/−3) lies 2.90 eV above the valence-band top and 1.93 eV below the conduction-band bottom. No positive state was found to be stable in the gap.", "Counting from the valence-band top, the study from r²SCAN's energies, in the same gap, has (0/−1) at 1.84 eV; (−1/−2) unsettled at 2.06 eV; (−2/−3) at 3.52 eV. That study's energy at a charge of −2 isn't plain r²SCAN's, whose self-interaction tends to spread a carrier. The trapped hole's energy is taken from its orbital, as calculated in the same structure without that carrier. Not all of that study's levels are settled.", "At a charge of −3, it has 6 O at 1.98 to 2.30 Å, where Sb had 6 O at 1.93 to 2.09 Å. At a charge of −2, with one unpaired electron and 77% of the atoms' spin on one O, it has 6 O at 1.97 to 2.23 Å, where Sb had 6 O at 1.93 to 2.09 Å. At a charge of −1, with two unpaired electrons and 89% of the atoms' spin on three O, it has 6 O at 2.03 to 2.12 Å, where Sb had 6 O at 1.93 to 2.09 Å. At a charge of 0, with three unpaired electrons and 86% of the atoms' spin on three O, it has 6 O at 2.02 to 2.08 Å, where Sb had 6 O at 1.93 to 2.09 Å.", "With self-interaction taken out, the study in r²SCAN traps a hole 3.52 eV from the valence-band top, at a charge of −2. Methods can differ by half an eV or more on such a carrier, even on one structure.", "At a charge of +1, r²SCAN's own state would be stable. It is left out, since this method can't put a further hole's energy on the same footing as the trapped first one's, so the defect may well turn positive.", "HSE06 often makes so wide a gap too narrow, by a few tenths of an eV or, in the widest, by over 2 eV, so levels may lie further from one edge or both than is given, and one just inside the true gap may be missed."]}, "run_times": {"this_property": ["Our DFT code, HSE06 single point (30 atoms, 36 k-points): 46 s on 16 vCPUs (AMD EPYC).", "Our DFT code, r²SCAN single point with band energies (30 atoms, 72 k-points, bands at 4 k-points): 16 s on 4 vCPUs (AMD EPYC).", "Our DFT code, r²SCAN DFPT Γ-point phonons, permittivity and Born charges with their ground state (30 atoms, 36 k-points, further k-points of its own for the field's response): 64 s on 16 vCPUs (AMD EPYC).", "pydefect, finite-size charge corrections, 41 runs: 2 to 5 s each on 4 vCPUs, summing to 1.9 min.", "Its runs, timed or not, include those on the perfect crystal, and the semilocal search for the defect's structures."]}}